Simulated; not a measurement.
{"material": "amorphous SiO₂/largely crystalline HfO₂ with an oxide layer of 75% Ag and 25% Sr", "family": "dipole layers between amorphous silica and largely crystalline hafnia", "design": {"dopant": "Ag", "codopant": "Sr", "share": 25}, "added_cations_1e14_per_cm2": {"Ag": 5.44, "Sr": 1.81}, "method": "Learned potentials made this structure. NEP89 quenched the two films, and PET-MAD relaxed them, and then, with every mass set to 25 u, melted the middle of the stack at 5000 K, held it at 3200 K for 4.5 ps, cooled it to 1400 K in 9 ps and then to 100 K, and relaxed it. r²SCAN at 500 eV (PAW, Γ point, dipole correction) then relaxed it for up to 12 steps, towards 0.12 eV/Å. Atoms tagged 0 stayed where the potentials put them, and those tagged 2 moved as one body. The undoped stacks' and crystalline oxides' values were calculated beforehand in the DFT code, with the same PAW files. A threshold shift is the vacuum step of a blank, which is the same stack with a layer of HfO₂, less this stack's.", "check_against_measurements": "This method missed its check: for six elements, differences between mean shifts were 0.32 V off, where 0.25 was allowed and predicting no change gives 0.44. That supports a large change's direction, and not its size. The other quantities are unchecked. No measured shift was compared for Ag. Measured with Sr alone, in other stacks: the most negative of five caps of unknown dose (Kirsch et al., Applied Physics Letters, 2008), whose shifts were 0.25 to 0.6 V in size (Sivasubramani et al., VLSI Symposium 2007).", "limits": "There is no silicon channel, gate metal or fixed charge, and the layer was put at the interface by hand. The potentials have no explicit long-range electrostatics. PET-MAD's energies favour large dipoles more than r²SCAN's do, so it probably exaggerates differences between layers. The slab's free faces can set its gap. The melt's height is fixed by an assumed volume for each oxide, which the added thickness mostly repeats.", "note": "This is one small glass. Its step scatters from glass to glass by 0.6 to 1.2 V, depending on the layer, so only the mean of many is a prediction. A state's shares are as the DFT code divides it among the atoms, and another division would give other shares.", "zero_of_the_shifts": "The blank only adds HfO₂ to HfO₂, which should shift nothing, yet its vacuum step lies 0.26 ± 0.05 V from that of the stack with no layer, for an unknown cause. So the zero of these shifts is unsure by about that much, and those from the blank were mostly more negative than the measured ones.", "threshold_shift_of_all_cells_V": {"mean": -1.051, "standard_error": 0.075, "cells": 123, "mean_from_the_stack_with_no_layer": -0.787}, "r2SCAN": {"vacuum_step_hafnia_less_silica_eV": -0.812, "slab_gap_eV": 2.061, "highest_filled_state_shares": {"O": 0.3, "Si": 0.02, "Hf": 0.0, "Ag": 0.68, "Sr": 0.0}, "lowest_empty_state_shares": {"O": 0.42, "Si": 0.01, "Hf": 0.06, "Ag": 0.49, "Sr": 0.01}, "threshold_shift_V": -1.013, "largest_force_left_eV_per_angstrom": 0.092, "dopants": {"Ag": {"effective_coordination_number": 2.85, "oxygen_bond_angstrom": 2.284, "share_of_its_oxygens_on_Si": 0.5, "share_of_its_oxygens_on_Hf": 0.69}, "Sr": {"effective_coordination_number": 5.23, "oxygen_bond_angstrom": 2.575, "share_of_its_oxygens_on_Si": 0.56, "share_of_its_oxygens_on_Hf": 0.56}}, "Si_O_Si_bridges": 42, "oxygens_on_one_Si": 12, "O_O_bonds": 0}, "structure_from_the_learned_potentials": {"cell_angstrom": [10.5, 10.5, 29.0], "elements": "O Si O O O O O O Si Si O O O Si O O O Si O O Si O O O Si Si O Si Si Si Si O O O O O O Si Si O Si O Si O O O O O Si Si O O O Si O O O Si O O Si O Si O O Si Si O O O O O Hf O O O Hf O O O O O O O O O Hf O Hf O O O O O O O Hf O O O O O Hf O Hf O O O Hf O Hf Hf Hf O O O Hf O Hf Hf O O O Hf Hf O Hf O Hf O O Hf O O O Hf O Hf Hf Hf O Hf O O Ag O Ag Ag O Ag Sr O Sr O Ag Ag O", "tags": "1100001100011111010100011011000110001000100101011100010010010101011010002121112222112222121221221112211112122222121211112112212221221111121221111111111111111", "positions_angstrom": [[8.717, 4.208, 12.47], [0.694, 1.274, 9.458], [7.84, 9.416, 5.896], [8.157, 5.403, 7.686], [1.144, 0.239, 6.143], [3.814, 4.537, 5.884], [6.313, 8.573, 10.52], [6.776, 0.832, 10.0], [5.002, 1.686, 6.419], [2.759, 5.348, 6.846], [5.724, 2.92, 5.673], [5.173, 2.002, 12.942], [4.364, 10.343, 9.992], [4.748, 1.565, 14.482], [0.414, 2.205, 12.928], [4.452, 4.53, 12.513], [7.448, 3.324, 9.194], [8.92, 5.442, 11.503], [1.737, 1.59, 8.265], [10.117, 9.63, 15.65], [8.158, 5.497, 6.058], [0.932, 2.723, 5.945], [3.029, 6.828, 6.265], [9.332, 5.01, 9.991], [0.088, 7.928, 11.794], [9.995, 9.21, 8.949], [9.914, 8.556, 10.424], [1.301, 2.071, 11.634], [6.322, 9.556, 6.462], [4.019, 7.942, 6.88], [8.679, 4.283, 8.736], [5.368, 5.945, 10.209], [10.112, 6.384, 12.104], [1.177, 5.092, 6.745], [6.14, 9.698, 8.08], [0.122, 8.522, 5.9], [3.14, 3.968, 17.867], [4.744, 5.787, 8.742], [5.435, 4.437, 6.127], [9.903, 0.354, 8.998], [5.191, 5.628, 13.544], [5.652, 0.36, 5.802], [0.051, 3.935, 6.523], [7.68, 6.464, 11.285], [9.838, 3.474, 7.918], [5.198, 2.93, 10.473], [8.956, 8.503, 7.936], [1.416, 0.609, 10.811], [9.212, 9.168, 14.352], [6.196, 2.249, 9.355], [4.578, 7.365, 8.317], [5.369, 8.294, 6.048], [9.338, 4.465, 5.569], [6.225, 7.06, 11.094], [8.583, 6.984, 5.658], [2.973, 9.179, 6.79], [0.366, 2.635, 10.331], [1.333, 9.26, 6.747], [5.412, 1.902, 7.964], [2.807, 2.717, 11.712], [9.041, 8.372, 6.314], [5.529, 6.938, 12.586], [1.845, 1.586, 6.645], [10.101, 8.86, 13.026], [5.596, 4.886, 7.689], [4.392, 2.99, 11.883], [5.837, 9.93, 9.663], [3.397, 1.702, 6.236], [1.674, 7.806, 11.708], [3.217, 5.222, 8.429], [0.969, 8.95, 8.304], [6.674, 5.241, 5.428], [6.442, 7.773, 23.145], [3.957, 2.757, 19.936], [10.398, 6.035, 23.518], [8.328, 4.861, 17.002], [5.234, 4.381, 19.131], [2.057, 4.449, 15.599], [2.34, 9.531, 23.566], [5.145, 9.522, 23.515], [2.658, 4.276, 21.742], [10.439, 4.287, 21.555], [6.926, 3.256, 18.741], [5.64, 2.282, 15.649], [2.34, 6.025, 23.56], [7.914, 0.777, 21.754], [6.44, 0.774, 23.142], [7.586, 9.527, 23.572], [0.078, 0.762, 19.474], [10.445, 0.778, 21.558], [6.44, 4.927, 14.286], [10.39, 2.538, 23.509], [2.664, 0.776, 21.75], [8.201, 7.964, 14.69], [5.195, 7.768, 21.557], [7.917, 7.781, 21.761], [5.45, 0.039, 16.925], [0.423, 4.528, 18.584], [0.531, 2.054, 15.894], [5.188, 4.273, 21.549], [2.334, 2.53, 23.56], [3.491, 0.989, 17.297], [7.593, 1.181, 18.973], [5.327, 4.793, 16.996], [3.509, 5.563, 16.432], [10.447, 7.792, 21.566], [1.604, 10.167, 18.956], [7.911, 4.282, 21.749], [3.778, 6.025, 22.032], [7.581, 2.527, 23.56], [9.029, 6.031, 22.045], [1.191, 4.279, 23.138], [2.335, 2.563, 16.331], [5.194, 0.769, 21.554], [3.907, 9.42, 19.894], [5.143, 6.018, 23.51], [4.475, 7.636, 19.045], [8.4, 2.742, 15.122], [6.894, 3.898, 15.914], [2.034, 4.129, 19.574], [5.139, 2.526, 23.508], [9.056, 2.466, 19.954], [5.494, 8.688, 17.595], [1.196, 7.781, 23.148], [1.191, 0.78, 23.143], [9.483, 1.344, 17.889], [3.78, 9.526, 22.037], [7.586, 6.024, 23.57], [9.024, 2.531, 22.035], [3.538, 5.719, 19.862], [10.396, 9.539, 23.529], [3.775, 2.527, 22.031], [1.594, 2.154, 19.46], [3.188, 7.137, 17.553], [5.947, 6.254, 19.156], [9.243, 1.07, 15.898], [7.402, 0.526, 16.986], [6.436, 4.275, 23.137], [3.392, 0.807, 19.3], [9.033, 9.531, 22.049], [2.665, 7.778, 21.754], [8.966, 4.362, 18.885], [8.797, 10.071, 19.723], [8.804, 5.957, 19.898], [2.805, 6.01, 11.771], [5.596, 0.776, 18.817], [7.635, 7.056, 16.64], [7.957, 7.939, 19.29], [8.477, 0.132, 14.122], [3.016, 9.071, 10.808], [8.464, 1.844, 12.343], [3.22, 2.03, 14.667], [10.367, 4.118, 14.393], [4.949, 10.495, 14.864], [1.105, 9.106, 17.144], [6.149, 8.708, 14.326], [4.169, 6.183, 14.645]]}, "structure_after_r2SCAN": {"cell_angstrom": [10.5, 10.5, 29.0], "elements": "O Si O O O O O O Si Si O O O Si O O O Si O O Si O O O Si Si O Si Si Si Si O O O O O O Si Si O Si O Si O O O O O Si Si O O O Si O O O Si O O Si O Si O O Si Si O O O O O Hf O O O Hf O O O O O O O O O Hf O Hf O O O O O O O Hf O O O O O Hf O Hf O O O Hf O Hf Hf Hf O O O Hf O Hf Hf O O O Hf Hf O Hf O Hf O O Hf O O O Hf O Hf Hf Hf O Hf O O Ag O Ag Ag O Ag Sr O Sr O Ag Ag O", "tags": "1100001100011111010100011011000110001000100101011100010010010101011010002121112222112222121221221112211112122222121211112112212221221111121221111111111111111", "positions_angstrom": [[8.402, 4.369, 12.356], [0.668, 1.306, 9.452], [7.84, 9.416, 5.896], [8.157, 5.403, 7.686], [1.144, 0.239, 6.143], [3.814, 4.537, 5.884], [6.215, 8.695, 10.521], [6.697, 0.902, 10.019], [5.002, 1.686, 6.419], [2.759, 5.348, 6.846], [5.724, 2.92, 5.673], [4.951, 2.033, 12.668], [4.278, 10.446, 9.882], [4.387, 1.555, 14.131], [0.209, 2.509, 12.817], [4.365, 4.61, 12.335], [7.448, 3.324, 9.194], [8.826, 5.564, 11.421], [1.737, 1.59, 8.265], [9.793, 9.66, 15.566], [8.158, 5.497, 6.058], [0.932, 2.723, 5.945], [3.029, 6.828, 6.265], [9.32, 5.059, 9.963], [0.105, 7.919, 11.764], [9.995, 9.21, 8.949], [9.9, 8.573, 10.425], [1.141, 2.272, 11.575], [6.322, 9.556, 6.462], [4.019, 7.942, 6.88], [8.679, 4.283, 8.736], [5.432, 5.973, 10.166], [10.074, 6.388, 12.082], [1.177, 5.092, 6.745], [6.14, 9.698, 8.08], [0.122, 8.522, 5.9], [2.681, 4.041, 17.4], [4.744, 5.787, 8.742], [5.435, 4.437, 6.127], [9.903, 0.354, 8.998], [5.024, 5.722, 13.371], [5.652, 0.36, 5.802], [0.051, 3.935, 6.523], [7.724, 6.709, 11.124], [9.838, 3.474, 7.918], [5.088, 3.07, 10.299], [8.956, 8.503, 7.936], [1.356, 0.751, 10.865], [9.082, 9.15, 14.17], [6.157, 2.306, 9.329], [4.578, 7.365, 8.317], [5.369, 8.294, 6.048], [9.338, 4.465, 5.569], [6.21, 7.158, 11.013], [8.583, 6.984, 5.658], [2.973, 9.179, 6.79], [0.224, 2.688, 10.216], [1.333, 9.26, 6.747], [5.412, 1.902, 7.964], [2.628, 2.986, 11.485], [9.041, 8.372, 6.314], [5.506, 7.011, 12.479], [1.845, 1.586, 6.645], [10.204, 8.812, 13.045], [5.596, 4.886, 7.689], [4.232, 3.112, 11.673], [5.759, 10.014, 9.631], [3.397, 1.702, 6.236], [1.676, 7.767, 11.59], [3.217, 5.222, 8.429], [0.969, 8.95, 8.304], [6.674, 5.241, 5.428], [5.91, 7.89, 22.682], [3.472, 2.868, 19.471], [9.866, 6.152, 23.055], [8.044, 4.919, 16.538], [4.749, 4.475, 18.687], [1.706, 4.513, 15.094], [1.808, 9.648, 23.102], [4.613, 9.639, 23.051], [2.127, 4.393, 21.278], [9.908, 4.404, 21.092], [6.447, 3.373, 18.065], [5.144, 2.286, 15.381], [1.809, 6.142, 23.096], [7.383, 0.894, 21.291], [5.909, 0.891, 22.678], [7.055, 9.644, 23.108], [-0.377, 0.863, 19.028], [9.914, 0.895, 21.095], [6.186, 5.014, 14.208], [9.859, 2.655, 23.046], [2.133, 0.893, 21.287], [8.037, 7.945, 14.367], [4.664, 7.885, 21.093], [7.386, 7.898, 21.297], [5.033, 0.079, 16.548], [-0.013, 4.662, 18.107], [0.143, 2.123, 15.612], [4.656, 4.39, 21.086], [1.803, 2.647, 23.097], [3.051, 1.057, 16.852], [7.139, 1.238, 18.568], [4.852, 4.941, 16.612], [3.054, 5.67, 16.01], [9.916, 7.909, 21.102], [1.107, 10.309, 18.436], [7.38, 4.399, 21.285], [3.247, 6.142, 21.569], [7.05, 2.644, 23.097], [8.498, 6.148, 21.581], [0.659, 4.396, 22.675], [1.973, 2.616, 15.815], [4.662, 0.886, 21.09], [3.392, 9.528, 19.431], [4.612, 6.135, 23.047], [4.009, 7.728, 18.678], [7.936, 2.702, 14.817], [6.496, 3.841, 15.786], [1.576, 4.226, 19.103], [4.608, 2.643, 23.044], [8.48, 2.614, 19.518], [5.066, 8.717, 17.229], [0.665, 7.898, 22.685], [0.66, 0.897, 22.68], [9.003, 1.52, 17.518], [3.249, 9.643, 21.574], [7.055, 6.141, 23.106], [8.493, 2.648, 21.572], [3.046, 5.829, 19.392], [9.865, 9.656, 23.066], [3.243, 2.644, 21.567], [1.098, 2.272, 19.088], [2.694, 7.259, 17.139], [5.474, 6.328, 18.786], [8.884, 1.093, 15.57], [6.99, 0.511, 16.603], [5.905, 4.392, 22.674], [2.884, 0.91, 18.832], [8.502, 9.648, 21.586], [2.134, 7.896, 21.29], [8.553, 4.475, 18.45], [8.322, 10.166, 19.299], [8.332, 6.074, 19.434], [2.55, 5.843, 11.636], [5.145, 0.867, 18.401], [6.892, 7.143, 16.187], [7.425, 8.028, 18.795], [8.362, 0.088, 13.76], [2.977, 9.138, 10.754], [8.301, 1.99, 12.153], [2.831, 1.955, 14.177], [9.798, 4.402, 14.4], [4.625, 10.483, 14.476], [0.999, 8.712, 16.714], [6.088, 8.934, 13.985], [3.865, 6.301, 14.317]]}, "run_times": ["melt and quench of 2 cells with the learned potential PET-MAD, 64 runs (157 atoms): 2,708 to 5,599 s each on 4 vCPUs (AMD EPYC, Intel Xeon).", "r²SCAN relaxation, 125 runs (157 atoms): 108 to 845 s each on 16 vCPUs (AMD EPYC, Intel Xeon).", "HSE06 single point, 4 runs (157 atoms): 424 to 968 s each on 16 vCPUs (AMD EPYC, Intel Xeon)."]}